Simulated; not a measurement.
{"formula": "CaGa2O4", "space_group": "Pna2_1", "property": "point defect", "of": {"defect": "Si on Ga's site", "site": ["Ga", "4a", 0.094, 0.6853, 0.6717]}, "method": {"name": "DD-RSH-CAM supercell at one k-point, with the atoms held where r²SCAN left them after a search in PBEsol, and corrected for its size", "program": "VASP 6.6.1, with our DFT code for the band gap and the permittivities, and pydefect 0.10.1 for the correction", "known_error": "Seventeen donors' levels were 0.19 eV from measured ones on average, but the six deeper than 0.1 eV were 0.4 off and the worst 1.7."}, "notes": ["Only the nearest neighbours are listed, so longer bonds may be left out.", "In our tests on nine oxides of Zn, Cd or main-group metals, DD-RSH-CAM's gap was always wider than the measured one, by 0.7 eV on average. So this gap may be too wide, and levels may lie nearer one edge or both than is given.", "The remaining notes are on the crystal's structure and ground state.", "The gap in r²SCAN is typically 20 to 30% too narrow, by our tests."], "caution": "Some of these results are doubtful; see the notes after them.", "values": {"host_band_gap_eV": 6.75, "stable_charges": null, "transition_levels": [{"charges": "+1/-1", "above_valence_band_eV": null, "below_conduction_band_eV": null}]}, "structure": {"cell": {"a": 10.329, "b": 7.727, "c": 9.133}, "sites": [["Ca", "4a", 0.1144, 0.0027, 0], ["Ca", "4a", 0.1796, 0.4933, 0.0482], ["Ga", "4a", 0.094, 0.6853, 0.6717], ["Ga", "4a", 0.1166, 0.2838, 0.6729], ["Ga", "4a", 0.129, 0.6917, 0.3448], ["Ga", "4a", 0.1517, 0.2399, 0.3458], ["O", "4a", 0.0314, 0.4764, 0.6081], ["O", "4a", 0.0423, 0.2404, 0.8529], ["O", "4a", 0.047, 0.1729, 0.1944], ["O", "4a", 0.0921, 0.1338, 0.5157], ["O", "4a", 0.1798, 0.6578, 0.8443], ["O", "4a", 0.1974, 0.4706, 0.3193], ["O", "4a", 0.2058, 0.7455, 0.5223], ["O", "4a", 0.2037, 0.7946, 0.1789]], "relaxed_in": "r²SCAN", "starting_structure": "a measured one from the Crystallography Open Database"}, "ground_state": {"method": "r²SCAN", "program": "our DFT code", "energy_above_hull_meV_per_atom": 0, "magnetic_order": "none"}, "notes_on_the_results": {"notes": ["Charges from +1 to −1 were calculated, in a supercell of 112 atoms whose images lie 12.0 Å apart. There, at one mean-value k-point, away from Γ, VASP relaxed 13 defect structures with PBEsol, and then, with r²SCAN, the best at each charge that the defect held. A relaxation stops, often at its first step in the second functional, once it is predicted to gain under 4 meV more in the first or 8 meV in the second, and that gain is counted. One that runs out of steps may have up to 50 meV left. The size correction (after Kumagai and Oba) uses a static permittivity of 10.7 to 12.6 by axis. Of three sites it is on the one that is lowest at a charge of +1, by 0.27 and 0.31 eV in PBEsol. Its other charges were started only there, and on another site its levels may differ. Of the four sites that Ga has, only three were calculated.", "VASP then ran DD-RSH-CAM on two of the defect's structures and on the perfect cell, with the atoms held. Those are the states that were stable in r²SCAN or might become so, and the hybrid hasn't tested any other charge. The valence-band top is the perfect cell's highest level, moved by r²SCAN's step from its k-point to the true top, and the gap of 6.7 eV is DD-RSH-CAM's by our DFT code. DD-RSH-CAM's share of exact exchange falls from 100% at short range to 30% at long range, which is the inverse of the crystal's electronic permittivity, and is half way between at 0.3 Å.", "The study in r²SCAN has these doubts. At a charge of −1, but for the move of the conduction-band bottom to HSE06's, electrons are bound hardly more deeply than in the perfect crystal, if at all, and may lie on the host. So that charge isn't counted. Whether a charge more negative than +1 is stable isn't known, since that turns on an energy that this method can't give. The hybrid ran only on its structures, so a level beside a charge of −1 isn't settled here either.", "As the Fermi level rises through the gap, the defect's charge seems to go from +1 to −1. (+1/−1) isn't settled, and came out 6.59 eV above the valence-band top and 0.16 eV below the conduction-band bottom. It takes more than one electron at once (negative U), and there the charge 0 lies 0.12 eV higher by a hydrogen-like estimate.", "Counting from the valence-band top, the study from r²SCAN's energies, in HSE06's gap of 4.9 eV, has (+1/−1) at 4.82 eV. That puts (+1/−1) 0.05 eV below HSE06's conduction-band bottom. Not all of that study's levels are settled.", "At a charge of +1, it has 4 O at 1.64 Å, where Ga had 4 O at 1.82 to 1.85 Å. At a charge of −1, it has 4 O at 1.64 Å, where Ga had 4 O at 1.82 to 1.85 Å, and one O atom has moved 1.6 Å away from the defect's site.", "At a charge of −1, DD-RSH-CAM leaves a force of 0.8 eV/Å, net of any in the perfect cell, on an atom, so that state might gain up to some tenths of an eV by relaxing.", "At a charge of −1 the extra electrons spread widely from each of the search's usual starting structures that settled in PBEsol, whose conduction band lies too low. So four distorted starting structures were relaxed again at a k-point where that band lies 0.73 eV higher. The lowest structure that kept those electrons localised was relaxed in r²SCAN at the usual k-point, and kept them there too."]}, "run_times": {"this_property": ["Our DFT code, r²SCAN DFPT permittivity and Born charges with their ground state (56 atoms, 3×3×3 k-mesh, further k-points of its own for the field's response): 88 s on 16 vCPUs (AMD EPYC).", "Our DFT code, RPA@r²SCAN dielectric matrix at one q-point with its ground state (56 atoms, 1 k-point, 3,041 empty bands, 100 eV screening cutoff): 2.8 min on 16 vCPUs (AMD EPYC).", "Our DFT code, DD-RSH-CAM single point (56 atoms, 8 k-points): 4.6 min on 32 vCPUs (AMD EPYC).", "Our DFT code, r²SCAN single point (56 atoms, 3×3×3 k-mesh): 32 s on 4 vCPUs (AMD EPYC 9R05).", "Our DFT code, HSE06 single point (56 atoms, 8 k-points): 94 s on 32 vCPUs (AMD EPYC).", "Our DFT code, r²SCAN single point with band energies (56 atoms, 36 k-points, bands at 4 k-points): 30 s on 16 vCPUs (Intel Xeon).", "Our DFT code, r²SCAN DFPT Γ-point phonons, permittivity and Born charges with their ground state (56 atoms, 3×3×3 k-mesh, further k-points of its own for the field's response): 15 min on 16 vCPUs (Intel Xeon).", "pydefect, finite-size charge corrections, 15 runs: 2 to 4 s each on 4 vCPUs (AMD EPYC), summing to 37 s.", "Its runs, timed or not, include those on the perfect crystal, and the semilocal search for the defect's structures."]}}